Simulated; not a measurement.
{"formula": "C6H6CdN4O4", "space_group": "P-1", "property": "electric field gradients and quadrupole couplings", "method": {"name": "r²SCAN+rVV10", "program": "dft", "known_error": "In our tests on 74 crystals, 83 quadrupole couplings of various elements lay typically 10% from the measured ones, and within 25% four times in five, though small ones can be far off."}, "notes": ["The gradients are for atoms at rest. Vzz is the tensor's principal value of largest size. A coupling is the size of eQVzz/h, for the isotope's tabulated quadrupole moment Q (Stone, IAEA, INDC(NDS)-0833, 2021). A site's number counts its element's sites in the structure's order.", "Our tests had no ²H, and no ¹⁴N in a molecule. Where water or a CH₃, NH₃ or NH₄ group turns, a measured coupling is an average, and can be far smaller.", "The remaining notes are on the crystal's structure and ground state.", "r²SCAN makes azides too stable beside N₂. So an azide can seem stable though the real one would release energy by giving off N₂.", "The gap in r²SCAN+rVV10 is typically 20 to 30% too narrow, by our tests."], "caution": "Some of these results are doubtful; see the notes after them.", "values": {"sites": {"Cd1": {"Vzz_1e21_V_per_m2": 4.95, "asymmetry": 0.53}, "Cd2": {"Vzz_1e21_V_per_m2": -7.19, "asymmetry": 0.86}, "C1": {"Vzz_1e21_V_per_m2": 3.56, "asymmetry": 0.24}, "C2": {"Vzz_1e21_V_per_m2": 3.31, "asymmetry": 0.13}, "C3": {"Vzz_1e21_V_per_m2": 2.84, "asymmetry": 0.26}, "C4": {"Vzz_1e21_V_per_m2": -3.26, "asymmetry": 0.27}, "C5": {"Vzz_1e21_V_per_m2": 3.3, "asymmetry": 0.18}, "C6": {"Vzz_1e21_V_per_m2": -3.1, "asymmetry": 0.19}, "O1": {"Vzz_1e21_V_per_m2": -12.0, "asymmetry": 0.66, "isotope": "17O", "quadrupole_coupling_size_MHz": 7.45, "highest_NQR_line_MHz": 2.08}, "O2": {"Vzz_1e21_V_per_m2": -13.3, "asymmetry": 0.54, "isotope": "17O", "quadrupole_coupling_size_MHz": 8.26, "highest_NQR_line_MHz": 2.36}, "O3": {"Vzz_1e21_V_per_m2": 26.0, "asymmetry": 0.47, "isotope": "17O", "quadrupole_coupling_size_MHz": 16.1, "highest_NQR_line_MHz": 4.64}, "O4": {"Vzz_1e21_V_per_m2": -14.8, "asymmetry": 0.69, "isotope": "17O", "quadrupole_coupling_size_MHz": 9.16, "highest_NQR_line_MHz": 2.55}, "N1": {"Vzz_1e21_V_per_m2": 6.32, "asymmetry": 0.19, "Vzz_axis": "towards a neighbouring N", "isotope": "14N", "quadrupole_coupling_size_MHz": 3.12, "highest_NQR_line_MHz": 2.49}, "N2": {"Vzz_1e21_V_per_m2": -1.08, "asymmetry": 0.08, "Vzz_axis": "towards a neighbouring N", "isotope": "14N", "quadrupole_coupling_size_MHz": 0.534, "highest_NQR_line_MHz": 0.412}, "N3": {"Vzz_1e21_V_per_m2": 4.28, "asymmetry": 0.1, "Vzz_axis": "towards a neighbouring O", "isotope": "14N", "quadrupole_coupling_size_MHz": 2.12, "highest_NQR_line_MHz": 1.64}, "N4": {"Vzz_1e21_V_per_m2": -2.01, "asymmetry": 0.55, "Vzz_axis": "at 85° to its shortest bond (to N)", "isotope": "14N", "quadrupole_coupling_size_MHz": 0.993, "highest_NQR_line_MHz": 0.881}, "H1": {"Vzz_1e21_V_per_m2": 2.89, "asymmetry": 0.04, "isotope": "2H", "quadrupole_coupling_size_MHz": 0.2, "highest_NQR_line_MHz": 0.152}, "H2": {"Vzz_1e21_V_per_m2": 2.83, "asymmetry": 0.09, "isotope": "2H", "quadrupole_coupling_size_MHz": 0.195, "highest_NQR_line_MHz": 0.151}, "H3": {"Vzz_1e21_V_per_m2": 2.82, "asymmetry": 0.03, "isotope": "2H", "quadrupole_coupling_size_MHz": 0.195, "highest_NQR_line_MHz": 0.148}, "H4": {"Vzz_1e21_V_per_m2": 2.77, "asymmetry": 0.08, "isotope": "2H", "quadrupole_coupling_size_MHz": 0.191, "highest_NQR_line_MHz": 0.148}, "H5": {"Vzz_1e21_V_per_m2": 4.02, "asymmetry": 0.13, "isotope": "2H", "quadrupole_coupling_size_MHz": 0.278, "highest_NQR_line_MHz": 0.217}, "H6": {"Vzz_1e21_V_per_m2": 3.09, "asymmetry": 0.17, "isotope": "2H", "quadrupole_coupling_size_MHz": 0.213, "highest_NQR_line_MHz": 0.169}}}, "structure": {"cell": {"a": 6.56, "b": 7.798, "c": 9.325, "alpha": 98.6, "beta": 99.16, "gamma": 106.94}, "sites": [["Cd", "1a", 0, 0, 0], ["Cd", "1c", 0, 0.5, 0], ["C", "2i", 0.1487, 0.3312, 0.2794], ["C", "2i", 0.1889, 0.2664, 0.5365], ["C", "2i", 0.2077, 0.3937, 0.4453], ["C", "2i", 0.2285, 0.3232, 0.6881], ["C", "2i", 0.2759, 0.5789, 0.512], ["C", "2i", 0.3111, 0.6313, 0.664], ["O", "2i", 0.0484, 0.1626, 0.2309], ["O", "2i", 0.2007, 0.4517, 0.2039], ["O", "2i", 0.3108, 0.5549, 0.8939], ["O", "2i", 0.3598, 0.1327, 0.988], ["N", "2i", 0.1185, 0.7968, 0.1213], ["N", "2i", 0.2917, 0.8626, 0.2057], ["N", "2i", 0.2828, 0.5035, 0.7492], ["N", "2i", 0.4596, 0.9285, 0.2864], ["H", "2i", 0.145, 0.1221, 0.4886], ["H", "2i", 0.2174, 0.234, 0.7665], ["H", "2i", 0.2997, 0.6833, 0.4459], ["H", "2i", 0.3589, 0.7719, 0.7231], ["H", "2i", 0.4022, 0.0816, 0.9007], ["H", "2i", 0.4697, 0.2549, 0.0296]], "relaxed_in": "r²SCAN+rVV10", "starting_structure": "a measured one from the Crystallography Open Database"}, "ground_state": {"method": "r²SCAN+rVV10", "program": "dft", "energy_above_hull_meV_per_atom": 327, "magnetic_order": "none"}, "notes_on_the_results": {"notes": ["By Löwdin's projections, N1's p orbital along the axis of Vzz holds 1.18 electrons, and the two across it 1.44 each on average; N3's p orbital along the axis of Vzz holds 1.02 electrons, and the two across it 1.26 each on average; N4's p orbital along the axis of Vzz holds 1.29 electrons, and the two across it 1.21 each on average. These counts move charge from anions to cations, so they compare only between sites with like neighbours, and to about 0.03 electron. In our tests such counts followed large changes of a gradient, but not always those of about 10%.", "Where the asymmetry is near 1, Vzz's sign and axis say little.", "The remaining notes are on the crystal's structure and ground state.", "The crystal's relaxation moved far from the starting structure."]}, "run_times": {"this_property": ["r²SCAN+rVV10 single point with electric field gradients (42 atoms, 96 k-points): 22 s on 16 vCPUs (AMD EPYC).", "r²SCAN+rVV10 single point (42 atoms, 96 k-points): 35 s on 16 vCPUs (AMD EPYC).", "Together these used 15 vCPU-minutes."]}}